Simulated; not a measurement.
{"title": "AsH₃(g) → AsH₂* + H*, at facing atoms of two dimer rows (bare Si and bare Si) on Si(001)-2×1", "sort": "dissociative adsorption", "process": "epitaxy on Si from the vapour, or its doping, pretreatment or contamination", "equation": "AsH₃(g) → AsH₂* + H*", "surface": "Si(001)-2×1: rows of dimers, eight to a cell. It is clean. The site is facing atoms of two dimer rows (Si and Si), which are bare. In the equation, * marks a group on the surface.", "molecules": ["arsine"], "series": [{"series": "dissociative adsorption, as the site changes (reaction: AsH₃(g) → AsH₂* + H*; crystal: Si; face: (001)-2×1; cover of the other sites: none)", "what_changes": "the site", "here": "at facing atoms of two dimer rows (bare Si and bare Si)"}, {"series": "dissociative adsorption, as the reaction changes (crystal: Si; face: (001)-2×1; cover of the other sites: none; at facing atoms of two dimer rows (bare Si and bare Si))", "what_changes": "the reaction", "here": "AsH₃(g) → AsH₂* + H*"}], "method": {"slab": "The slab has 7 atomic layers, and was built at the bulk's r²SCAN+rVV10 lattice constants. Its lowest two layers are held, as is the underside's ending of H. The top's reconstruction and cover were chosen, and weren't tested against others. For this record DFT relaxed all but the 64 held atoms of the slab's 144 (Si₁₁₂H₃₂), in a periodic cell of 15.37 by 15.37 Å at 90° (2.36 nm²) that is 25 Å high.", "dft": "Plane-wave PAW DFT in our DFT code, with a cutoff of 510 eV (around which the plane waves fade out), the single k-point (0.25, 0.25), Gaussian smearing of 0.02 eV and a dipole correction. Each gas is one molecule in a box, at the same cutoff. Structures were converged on r²SCAN+rVV10's own forces, to 0.03 eV/Å unless a doubt says otherwise, by our optimiser, in which a learned potential only chooses the next point. Each energy is then a single point with a search for lower electronic states, magnetic ones included. The values in HSE06-D3(BJ), rev-vdW-DF2 and RPBE are such single points on r²SCAN+rVV10's structures, and not those methods' own minima or saddles. RPBE has no dispersion term, so can put a state that dispersion binds, as it does a large adsorbed molecule, far too high.", "search": "Paths were searched with the potential PET-MAD (PET-MAD-S 1.6, learned from r²SCAN without spin), with D3(BJ) added. From 2 choices of reacting atoms it relaxed 112 poses with the bonds half made, tried to climb from 16 of them to saddles, and drove the bonds from 10 other starts, and found 19 paths, repeats included. 3 of the lowest paths were then tried in DFT. The record gives one that runs downhill from the gas if there is one, and otherwise the lowest, preferring those without side reactions. Each saddle has a negative curvature in DFT, and was followed down on both sides. A lower path, or another reaction altogether, may exist. Any barrier between the gas and the path's start wasn't searched for in DFT.", "zero_point_terms": "They are harmonic, from the vibrations of 12 atoms at and around the reacting bonds, with all the others held. Each is for r²SCAN+rVV10's own states, and needn't suit a method whose value is between others.", "warnings": "The optimiser's points go through the program's interface for dynamics, which can warn of a trajectory's energy whenever the search jumps to an unrelated structure. A real change of electronic state at a given structure shows against its single point, and is then listed as a doubt."}, "known_errors": ["This sort of step missed our check against measurements. Against 3 measured activation energies of hydrides' and HCl's sticking on Si(001) and Ge(001), with zero-point terms added and the lowest of our mechanisms for each, r²SCAN+rVV10 was off by 0.33 eV on average (98% of their mean size), and too low in each. On the same structures the error was 0.26 eV (77%) in HSE06-D3(BJ), 0.21 eV (62%) in rev-vdW-DF2, 0.19 eV (57%) in RPBE. An apparent activation energy of sticking is only a rough measure of the saddle's energy from the gas.", "In 94 random steps of this kind, a second search with two to four times the tries found a path more than 0.1 eV lower, or one with no barrier, in 6, where barriers averaged 1.0 eV. Six slower ones hadn't ended, and neither search can find a mechanism that wasn't among its routes.", "On our structures, mostly of non-metals, VASP's single points repeated 133 of r²SCAN+rVV10's barriers to 0.008 eV on average (1% of their mean size), and 159 reaction energies to 0.012 eV (1%). A finer k-mesh moved such values by under 0.01 eV on average (under 1%), and by 0.17 eV at most.", "Energies are electronic ones, extrapolated to no smearing, with no zero-point, thermal or entropy terms and no spin–orbit coupling. They hold for this slab and coverage, and the slab's size wasn't varied for this case."], "doubts": ["Some of these results are doubtful; see the notes after them."], "reacting_bonds": {"site_and_mechanism": "AsH₂ goes to a surface Si atom and H to the other", "bonds_to_form": ["As145–Si10", "H146–Si11"], "bonds_to_break": ["As145–H146"]}, "outcome": "One saddle was found on the path.", "values": [{"quantity": "barrier", "definition": "The energy of the saddle less that of the path's start.", "eV": {"r²SCAN+rVV10": 0.13, "HSE06-D3(BJ)": 0.19, "rev-vdW-DF2": 0.09, "RPBE": 0.16}, "agreement": "The slab's 3 methods with dispersion span 0.10 eV, or 77% of r²SCAN+rVV10's value.", "zero_point_term_to_add_eV": {"r²SCAN+rVV10": -0.1}}, {"quantity": "saddle's energy from the gas", "definition": "The energy of the saddle less that of the reactants apart. It's negative where the saddle lies below the gas's level.", "eV": {"r²SCAN+rVV10": -0.88, "HSE06-D3(BJ)": -1.01, "rev-vdW-DF2": -0.76, "RPBE": -0.27}, "agreement": "The slab's 3 methods with dispersion agree on the sign, and span 0.25 eV, or 28% of r²SCAN+rVV10's value. RPBE, without dispersion, has the same sign as r²SCAN+rVV10.", "zero_point_term_to_add_eV": {"r²SCAN+rVV10": -0.03}}, {"quantity": "reverse barrier", "definition": "The energy of the saddle less that of the path's end.", "eV": {"r²SCAN+rVV10": 1.44, "HSE06-D3(BJ)": 1.31, "rev-vdW-DF2": 1.11, "RPBE": 1.2}, "agreement": "The slab's 3 methods with dispersion span 0.33 eV, or 23% of r²SCAN+rVV10's value.", "zero_point_term_to_add_eV": {"r²SCAN+rVV10": -0.09}}, {"quantity": "adsorption energy", "definition": "The energy of the path's start less that of the reactants apart. It's negative where the gas binds. In that state Si10–As145 formed already, though none of the step's bonds has parted. Only places near the reacting sites were searched.", "eV": {"r²SCAN+rVV10": -1.01, "HSE06-D3(BJ)": -1.2, "rev-vdW-DF2": -0.86, "RPBE": -0.43}, "agreement": "The slab's 3 methods with dispersion agree on the sign, and span 0.34 eV, or 34% of r²SCAN+rVV10's value. RPBE, without dispersion, has the same sign as r²SCAN+rVV10.", "zero_point_term_to_add_eV": {"r²SCAN+rVV10": 0.07}}, {"quantity": "reaction energy", "definition": "The energy of the path's end less that of the reactants apart. It's negative where the step releases energy. The product is the minimum in which this path ends, relaxed again from a start with unpaired spins, and may not be the lowest.", "eV": {"r²SCAN+rVV10": -2.32, "HSE06-D3(BJ)": -2.32, "rev-vdW-DF2": -1.87, "RPBE": -1.48}, "agreement": "The slab's 3 methods with dispersion agree on the sign, and span 0.45 eV, or 19% of r²SCAN+rVV10's value. RPBE, without dispersion, has the same sign as r²SCAN+rVV10.", "zero_point_term_to_add_eV": {"r²SCAN+rVV10": 0.07}}], "rate_constants": {"about": "log₁₀ of rates in s⁻¹ over one saddle at one site, by harmonic transition-state theory. Each takes its method's energies, and r²SCAN+rVV10's quantum vibrations of the atoms that the zero-point terms cover, with those under 50 cm⁻¹ raised to that. The spread is that of the methods with dispersion. It isn't the whole error, since tunnelling, other paths, anharmonic motion and the other atoms' entropy are left out. None is given where a barrier is too low for the theory, or from a molecule that the method binds by under 3kT. They haven't been checked against measurements, and aren't rates of growth or etching.", "tables": [{"of": "From the path's start over the saddle. The molecule can desorb instead, so this doesn't rank gases by how readily they react.", "rates": [{"celsius": 400, "log10_per_second": {"r²SCAN+rVV10": null, "HSE06-D3(BJ)": 11.6, "rev-vdW-DF2": null, "RPBE": 11.9}}, {"celsius": 600, "log10_per_second": {"r²SCAN+rVV10": null, "HSE06-D3(BJ)": 11.8, "rev-vdW-DF2": null, "RPBE": 12.0}}, {"celsius": 800, "log10_per_second": {"r²SCAN+rVV10": null, "HSE06-D3(BJ)": 12.0, "rev-vdW-DF2": null, "RPBE": 12.1}}, {"celsius": 1000, "log10_per_second": {"r²SCAN+rVV10": null, "HSE06-D3(BJ)": 12.1, "rev-vdW-DF2": null, "RPBE": 12.2}}]}, {"of": "Backwards from the path's end over the saddle.", "rates": [{"celsius": 400, "log10_per_second": {"r²SCAN+rVV10": 2.4, "HSE06-D3(BJ)": 3.4, "rev-vdW-DF2": 4.9, "RPBE": 4.2}, "spread_in_decades": 2.5}, {"celsius": 600, "log10_per_second": {"r²SCAN+rVV10": 4.8, "HSE06-D3(BJ)": 5.6, "rev-vdW-DF2": 6.7, "RPBE": 6.2}, "spread_in_decades": 1.9}, {"celsius": 800, "log10_per_second": {"r²SCAN+rVV10": 6.3, "HSE06-D3(BJ)": 6.9, "rev-vdW-DF2": 7.9, "RPBE": 7.4}, "spread_in_decades": 1.6}, {"celsius": 1000, "log10_per_second": {"r²SCAN+rVV10": 7.3, "HSE06-D3(BJ)": 7.9, "rev-vdW-DF2": 8.7, "RPBE": 8.3}, "spread_in_decades": 1.4}]}]}, "notes": ["In the potential, 3 of the 19 paths that were found reached the product with no saddle.", "HSE06-D3(BJ)'s values are less sure, since the program warned of the surface before the step, the path's start, the saddle and the path's end (dispersion reference change)."], "states": {"about": "All of these are r²SCAN+rVV10's, unless a key names another method. An atom's number is its place in the cell, and a bonded neighbour is any atom within about 1.3 times the sum of the covalent radii, which at a saddle can be a mere contact. Energies count from the surface before the step, with any arriving gas far away. An imaginary wavenumber is from DFT's curvature along a direction that the optimiser's model gave, so its size is a lower limit. Stiff vibrations are the harmonic ones above 1300 cm⁻¹, of the atoms around the reacting bonds alone. Bader's charges are left out where their basins were doubtful, and on a slab with covalent bonds between like atoms, where their signs can mislead. Löwdin's are on another scale, and are too positive by the electrons that their orbitals miss, as their mean shows. Atoms' moments are Hirshfeld's. A slab's gap and edges are those of the whole thin slab at its k-points, surface states and underside included, so they aren't the material's own. Those points omit Γ, so they can overstate even the slab's gap, and serve only to compare states. Where a molecule has no bound empty level, its LUMO is a state of its box. The dipole is the whole cell's, and is positive where its positive end is on top.", "in_order": [{"state": "the surface before the step", "is": "a minimum", "bonded_neighbours_Å": {"Si10": "Si22 2.33, Si26 2.33, Si9 2.34", "Si11": "Si12 2.34, Si23 2.39, Si27 2.39"}, "loewdin_charges_e": {"Si10": 0.24, "Si11": -0.12, "mean of all atoms": 0.04}, "gap_eV": {"r²SCAN+rVV10": 0.58, "HSE06-D3(BJ)": 0.96}, "band_edges_from_the_vacuum_eV": {"r²SCAN+rVV10": {"highest_filled": -5.34, "lowest_empty": -4.76}, "HSE06-D3(BJ)": {"highest_filled": -5.51, "lowest_empty": -4.55}}, "dipole_e_Å": -0.33}, {"state": "the arriving gas", "is": "a molecule of AsH₃", "lengths_Å": {"As145–H146": 1.52}, "stiff_vibrations_per_cm": [2189, 2204, 2204], "bonded_neighbours_Å": {"As145": "H148 1.52, H147 1.52, H146 1.52", "H146": "As145 1.52"}, "loewdin_charges_e": {"As145": 0.09, "H146": 0.03, "mean of all atoms": 0.04}, "homo_lumo_gap_eV": {"r²SCAN+rVV10": 6.79, "HSE06-D3(BJ)": 6.85}}, {"state": "the path's start", "is": "a minimum", "energy_eV": -1.01, "lengths_Å": {"As145–Si10": 2.42, "H146–Si11": 2.99, "As145–H146": 1.51}, "stiff_vibrations_per_cm": [2137, 2263, 2281], "bonded_neighbours_Å": {"Si10": "Si26 2.36, Si22 2.36, Si9 2.42, As145 2.42", "Si11": "Si12 2.35, Si27 2.39, Si23 2.39", "As145": "H148 1.50, H147 1.50, H146 1.51, Si10 2.42", "H146": "As145 1.51"}, "loewdin_charges_e": {"Si10": 0.12, "Si11": -0.19, "As145": 0.44, "H146": 0.06, "mean of all atoms": 0.04}, "gap_eV": {"r²SCAN+rVV10": 0.61, "HSE06-D3(BJ)": 0.99}, "dipole_e_Å": 0.19}, {"state": "the saddle", "is": "a saddle", "energy_eV": -0.88, "lengths_Å": {"As145–Si10": 2.43, "H146–Si11": 1.97, "As145–H146": 1.73}, "angles_deg": {"H146–As145–Si10": 122, "As145–H146–Si11": 163}, "imaginary_wavenumber_per_cm": 509, "stiff_vibrations_per_cm": [2219, 2243], "bonded_neighbours_Å": {"Si10": "Si26 2.36, Si22 2.36, Si9 2.48, As145 2.43", "Si11": "Si27 2.38, Si23 2.38, Si12 2.40", "As145": "H147 1.50, H148 1.50, H146 1.73, Si10 2.43", "H146": "As145 1.73"}, "loewdin_charges_e": {"Si10": 0.12, "Si11": -0.11, "As145": 0.3, "H146": 0.02, "mean of all atoms": 0.04}, "gap_eV": {"r²SCAN+rVV10": 0.49, "HSE06-D3(BJ)": 0.86}, "dipole_e_Å": 0.02}, {"state": "the path's end", "is": "a minimum", "energy_eV": -2.32, "lengths_Å": {"As145–Si10": 2.38, "H146–Si11": 1.49, "As145–H146": 3.8}, "stiff_vibrations_per_cm": [2166, 2178, 2181], "bonded_neighbours_Å": {"Si10": "Si22 2.36, Si26 2.36, Si9 2.40, As145 2.38", "Si11": "H146 1.49, Si23 2.36, Si27 2.36, Si12 2.38", "As145": "H148 1.52, H147 1.52, Si10 2.38", "H146": "Si11 1.49"}, "loewdin_charges_e": {"Si10": 0.12, "Si11": 0.19, "As145": 0.02, "H146": -0.03, "mean of all atoms": 0.04}, "moments_muB": {"cell": 0.0, "Si12": -0.58, "Si9": 0.57}, "gap_eV": {"r²SCAN+rVV10": 0.6, "HSE06-D3(BJ)": 0.94}, "dipole_e_Å": -0.18}]}, "structures": {"about": "Positions in Å of the reacting groups and the atoms that hold them, with the vacuum along +z. The slab is periodic in its plane, so two bonded atoms may be printed a cell apart. The minima and saddles are r²SCAN+rVV10's.", "the path's start": "Si9 0.62 7.69 15.33; Si10 2.98 7.69 14.75; Si11 8.31 7.69 15.26; Si12 10.55 7.69 14.55; Si22 3.72 5.68 13.76; Si23 7.79 5.87 13.80; Si26 3.71 9.70 13.76; Si27 7.79 9.50 13.80; As145 4.19 7.69 16.85; H146 5.69 7.69 16.70; H147 3.97 6.53 17.77; H148 3.97 8.85 17.77", "the saddle": "Si9 0.70 7.69 15.39; Si10 3.12 7.69 14.84; Si11 8.22 7.69 15.18; Si12 10.55 7.69 14.60; Si22 3.72 5.69 13.74; Si23 7.76 5.84 13.75; Si26 3.72 9.69 13.74; Si27 7.76 9.53 13.75; As145 4.84 7.67 16.55; H146 6.52 7.69 16.16; H147 4.70 6.47 17.45; H148 4.68 8.76 17.58", "the path's end": "Si9 0.83 7.69 14.93; Si10 3.22 7.69 14.97; Si11 8.48 7.69 15.00; Si12 10.86 7.69 14.89; Si22 3.73 5.71 13.79; Si23 7.79 5.80 13.76; Si26 3.73 9.67 13.79; Si27 7.79 9.57 13.76; As145 4.21 7.69 17.14; H146 7.93 7.69 16.39; H147 3.29 6.59 17.64; H148 3.28 8.78 17.64"}, "notes_on_the_results": {"doubts": ["A further relaxation, which began with an unpaired electron on each lone dangling bond, lowered the path's end by 0.32 eV in r²SCAN+rVV10, and the values use that form. The way to it wasn't calculated, and any other state with two such bonds may be too high by about as much."]}, "run_times": ["relaxations with the learned potential PET-MAD and D3(BJ) (144 atoms): 34 s on 8 vCPUs (AMD EPYC).", "r²SCAN+rVV10 relaxation in our DFT code, with the learned potential PET-MAD choosing the steps, 5 runs (144 to 150 atoms): 44 to 302 s each on 16 vCPUs (AMD EPYC, Intel Xeon).", "r²SCAN+rVV10 single point in our DFT code, with a search for lower electronic states, 7 runs (144 to 148 atoms): 110 to 304 s each on 16 vCPUs (AMD EPYC, Intel Xeon).", "search for the step's paths with the learned potential PET-MAD and D3(BJ) (148 atoms): 2,009 s on 16 vCPUs (Intel Xeon).", "r²SCAN+rVV10 relaxation of a molecule in our DFT code, with the learned potential PET-MAD choosing the steps (4 atoms): 14 s on 8 vCPUs (AMD EPYC).", "r²SCAN+rVV10 single point of a molecule in our DFT code, with a search for lower electronic states (4 atoms): 15 s on 8 vCPUs (AMD EPYC).", "r²SCAN+rVV10 search for saddles and their ends in our DFT code, with the learned potential PET-MAD choosing the steps (148 atoms): 1,969 s on 16 vCPUs (AMD EPYC).", "rev-vdW-DF2 single point of a molecule in our DFT code, with a search for lower electronic states (4 atoms): 11 s on 8 vCPUs (AMD EPYC).", "RPBE single point of a molecule in our DFT code, with a search for lower electronic states (4 atoms): 7 s on 8 vCPUs (AMD EPYC).", "HSE06-D3(BJ) single point of a molecule in our DFT code, with a search for lower electronic states (4 atoms): 12 s on 8 vCPUs (AMD EPYC).", "rev-vdW-DF2 single point in our DFT code, with a search for lower electronic states (144 atoms): 54 s on 16 vCPUs (AMD EPYC).", "RPBE single point in our DFT code, with a search for lower electronic states (144 atoms): 43 s on 16 vCPUs (AMD EPYC).", "HSE06-D3(BJ) single point in our DFT code, with a search for lower electronic states (144 atoms): 22 s on one H200.", "rev-vdW-DF2 single points on 3 structures in our DFT code, with a search for lower electronic states (148 atoms): 1,075 s on 16 vCPUs (Intel Xeon).", "RPBE single points on 3 structures in our DFT code, with a search for lower electronic states (148 atoms): 467 s on 16 vCPUs (AMD EPYC).", "HSE06-D3(BJ) single points on 3 structures in our DFT code, with a search for lower electronic states (148 atoms): 4,192 s on 16 vCPUs (AMD EPYC 9755).", "r²SCAN+rVV10 force constants by finite differences in our DFT code, 4 runs (144 to 148 atoms): 545 to 5,729 s each on 16 vCPUs (AMD EPYC, Intel Xeon).", "r²SCAN+rVV10 force constants by finite differences in our DFT code (4 atoms): 38 s on 8 vCPUs (AMD EPYC)."]}